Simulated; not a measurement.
{"formula": "Ta3Al3B", "space_group": "Fd-3m", "property": "plasma frequency and Fermi velocity", "method": {"name": "r²SCAN", "program": "The DFT code and BoltzTraP2 26.3.1", "known_error": "In our tests on 28 metals, its plasma frequencies missed the measured ones by 13% in the median and were mostly too high, most of all in the magnets Fe and FeSn, at 1.7 and 2.6 times the measured."}, "notes": ["BoltzTraP2 interpolated the bands from 29 irreducible k-points. The sums over the Fermi surface are at 300 K, without spin–orbit coupling. The plasma frequency is Drude's, unscreened. All electrons are taken to have one mean free path λ, which isn't calculated. Correlations that make electrons heavier are left out."], "values": {"plasma_frequency_eV": 1.97, "rms_fermi_velocity_1e5_m_per_s": 2.77, "resistivity_times_mean_free_path_1e-16_ohm_m2": 37.9}, "structure": {"origin_choice": 2, "cell": {"a": 11.878}, "sites": [["Ta", "48f", 0.4359, 0.125, 0.125], ["Al", "16c", 0, 0, 0], ["Al", "32e", 0.2127, 0.2127, 0.2127], ["B", "16d", 0.5, 0.5, 0.5]], "relaxed_in": "r²SCAN", "starting_structure": "a calculated one from the Alexandria database"}, "ground_state": {"method": "r²SCAN", "program": "dft", "energy_above_hull_meV_per_atom": 90, "magnetic_order": "none"}, "notes_on_the_results": {"notes": ["On their own k-mesh, these sums have 0.29 states per eV and atom at the Fermi level."]}, "run_times": {"this_property": ["r²SCAN single point with band energies, 3 runs (28 atoms, 5×5×5 k-mesh): from 13 s (bands at 29 k-points) to 39 s (bands at 320 k-points) on 16 vCPUs (Intel Xeon), summing to 67 s.", "BoltzTraP2, band interpolation and Boltzmann transport, 2 runs (28 atoms, 9 bands): 2 s (16 irreducible k-points) and 3 s (29 irreducible k-points) on 4 vCPUs (AMD EPYC).", "Together these used 18 vCPU-minutes."]}}